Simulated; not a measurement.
{"formula": "Ba2ZrTaO6", "space_group": "Fm-3m", "property": "surface energy and work function", "of": {"face": "(1 0 0)", "termination": "half a plane of Ba2O2, with ZrTaO4 at 2.05 Å beneath it as cut"}, "method": {"name": "r²SCAN on a slab", "program": "dft", "known_error": "In our r²SCAN tests, work functions were 0.2 eV too low on average and up to 0.7 (37 faces of 16 crystals), and five elements' mean surface energies within 21% of measurement; compounds' are untested."}, "notes": ["The surface stress is rough: in our test on one face of a metal, it went from 0.8 to 1.9 N/m with the mesh and the thickness.", "The cut leaves half of one plane on each side, and a face that ends in a whole plane can have very different values.", "The cut breaks 34.9 Ba–O (2.93 Å) and 5.8 Zr–O (2.13 Å) bonds per nm², for the two new faces together.", "The slab is bare and stoichiometric. A learned potential (PET-OMat) chose its cut and starting positions, from which r²SCAN relaxed it. A reconstruction may have been missed, and no other thickness was tried.", "The values leave out spin–orbit coupling."], "caution": "Some of these results are doubtful; see the notes after them.", "structure": {"cell": {"a": 8.297}, "sites": [["Ba", "8c", 0.25, 0.25, 0.25], ["Zr", "4a", 0, 0, 0], ["Ta", "4b", 0.5, 0.5, 0.5], ["O", "24e", 0.2561, 0, 0]], "relaxed_in": "r²SCAN", "starting_structure": "a calculated one from the Open Quantum Materials Database", "slab": {"atoms": 30, "thickness_A": 12.4, "surface_cell": {"a": 5.87, "b": 5.87, "gamma": 90.0}}}, "values": {"surface_energy_J_per_m2": 1.37, "work_function_eV": 2.01, "tensile_surface_stress_averaged_over_directions_N_per_m": 2.8, "outer_atoms_move_out_from_slab_middle_A": {"O": -0.08, "Ba": -0.05}}, "ground_state": {"method": "r²SCAN", "program": "dft", "energy_above_hull_meV_per_atom": 15, "magnetic_order": "none"}, "notes_on_the_results": {"notes": ["Those differ slightly, which adds to the error of any difference between the runs, and can by itself fail a check.", "Another cut of this face gives 1.23 J/m², as the mean of its two sides."]}, "run_times": {"this_property": ["The learned potential PET-OMat, first guess at the structure, which DFT may not use (10 atoms): 11 s on 4 vCPUs (AMD EPYC).", "The learned potential PET-OMat, screening and relaxations of candidate slabs, 3 runs (at most 112 atoms): from 46 s (1 face) to 2.7 min (8 faces) on 16 vCPUs, summing to 4.6 min.", "r²SCAN relaxation in a fixed cell (30 atoms, 49 k-points, cell with vacuum, 5 steps): 2.7 min on 16 vCPUs (Intel Xeon).", "r²SCAN single point (30 atoms, 100 k-points, cell with vacuum): 65 s on 16 vCPUs (Intel Xeon).", "r²SCAN single point, 2 runs (10 atoms): 71 s (1,600 k-points) and 2.4 min (1,610 k-points) on 4 vCPUs (Intel Xeon).", "r²SCAN single point, 5 runs: from 41 s (40 atoms, 70 k-points, cell with vacuum) to 2.2 min (60 atoms, 60 k-points, cell with vacuum) on 16 vCPUs (Intel Xeon), summing to 6.7 min.", "r²SCAN relaxation in a fixed cell, 4 runs (cell with vacuum): from 16 s (30 atoms, 49 k-points, 6 steps) to 52 s (60 atoms, 28 k-points, 7 steps) on 16 vCPUs, summing to 2.3 min.", "Together these used 4.9 vCPU-hours.", "These runs were for 5 cuts of its faces together."]}}